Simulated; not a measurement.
{"formula": "CsGeBr3", "space_group": "R3m", "property": "relaxed structure and ground state", "method": {"name": "PBEsol", "program": "VASP 6.6.1", "in_general": "The crystal is relaxed with density functional theory in VASP, a plane-wave PAW code, using PBEsol, a GGA functional, with spin. DFT starts from a learned potential's guess (PET-MAD or PET-OMat) where that lies near the starting structure, and from the starting structure too where the guess goes far. A few collinear magnetic orders are tried wherever a moment survives, and the relaxation keeps the starting symmetry unless such an order lowers it. All this is at 0 K, for perfectly ordered crystals, without zero-point energy, spin–orbit coupling, a Hubbard U or long-range dispersion forces. VASP gives the energies, forces and stresses, and our own optimiser moves the atoms and the cell, with the stress corrected for the finite cutoff."}, "structure": {"cell": {"a": 7.774, "c": 9.673}, "sites": [["Cs", "3a", 0, 0, 0], ["Ge", "3a", 0, 0, 0.482], ["Br", "9b", 0.1628, 0.8372, 0.3398]], "relaxed_in": "PBEsol", "starting_structure": "a calculated one from the Materials Project", "before_relaxation": {"space_group": "R3m", "cell": {"a": 7.939, "c": 10.005}, "sites": [["Cs", "3a", 0, 0, 0], ["Ge", "3a", 0, 0, 0.4758], ["Br", "9b", 0.1589, 0.8411, 0.3452]]}}, "values": {"volume_Å3_per_atom": 33.75, "density_g_per_cm3": 4.38, "formation_energy_eV_per_atom": -1.124, "band_gap_eV": 0.63, "least_direct_gap_eV": 0.63, "magnetic_order": "none"}, "notes_on_the_results": {"notes": ["Relaxed CsGeBr₃: space group R3m, 5 atoms in the primitive cell, 33.75 Å³ per atom, 4.38 g/cm³", "Neighbours: Cs has 12 Br (6 at 3.89, 3 at 3.91 and 3 at 3.95 Å) [CsBr₁₂ cuboctahedron]. Ge has 6 Br (3 at 2.59 and 3 at 2.95 Å). Br has 2 Ge at 2.59 and 2.95 Å (173° apart) and 4 Cs (2 at 3.89, 1 at 3.91 and 1 at 3.95 Å).", "Formation energy: −1.124 eV per atom, from bcc Cs (space group Im-3m), Ge (space group Fd-3m) and solid Br₂ (space group Cmce).", "Magnetism: no moments survive from a start with parallel spins.", "Band gap (PBEsol): 0.63 eV, direct, at the zone-boundary point k = (0, 0, 1.5). Here k is in the reciprocal axes of the conventional cell."]}, "run_times": {"this_calculation": ["VASP, PBEsol single point, 2 runs (5 atoms): 19 s (112 k-points) and 32 s (32 k-points, spin-polarised, light settings) on 16 vCPUs (AMD EPYC).", "The learned potential PET-OMat, finite-difference Hessian to precondition DFT's relaxation, 2 runs (5 atoms): 12 to 14 s each on 4 vCPUs (AMD EPYC).", "VASP, PBEsol relaxation, 2 runs (5 atoms, 4 steps): 39 s (54 k-points) and 47 s (32 k-points) on 16 vCPUs.", "VASP, PBEsol single point with band energies (5 atoms, 54 k-points, bands at 87 k-points): 33 s on 16 vCPUs (AMD EPYC).", "Together these used 47 vCPU-minutes."]}}